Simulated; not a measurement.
{"formula": "FeVSe2", "space_group": "P-4m2", "property": "plasma frequency and Fermi velocity", "method": {"name": "r²SCAN+rVV10", "program": "The DFT code and BoltzTraP2 26.3.1", "known_error": "In our tests on 28 metals, its plasma frequencies missed the measured ones by 13% in the median and were mostly too high, most of all in the magnets Fe and FeSn, at 1.7 and 2.6 times the measured."}, "notes": ["BoltzTraP2 interpolated the bands from 581 irreducible k-points. The sums over the Fermi surface are at 300 K, without spin–orbit coupling. The plasma frequency is Drude's, unscreened. All electrons are taken to have one mean free path λ, which isn't calculated. Correlations that make electrons heavier are left out.", "These are the figures of the magnetic order that is given, and can change much with that order.", "The remaining notes are on the crystal's structure and ground state.", "Without a U, r²SCAN+rVV10 can turn an insulating sulfide or selenide with moments into a metal, as r²SCAN did GaV₄S₈ in our tests, though most such metals had no gap in HSE06 either.", "r²SCAN+rVV10 can give a metal moments that are too large, or that the real one lacks, and can choose the wrong order.", "r²SCAN puts the magnetic metals Cr, Fe and Co too low in energy beside many of their compounds, so this crystal's energy above the hull may be too high."], "caution": "The crystal's structure or ground state is in some doubt; see the notes after the results.", "values": {"plasma_frequency_eV": 1.6, "rms_fermi_velocity_1e5_m_per_s": 2.01, "resistivity_times_mean_free_path_1e-16_ohm_m2": 51.7, "lowest_plasma_frequency_eV": 0.3, "highest_plasma_frequency_eV": 1.94, "resistivity_times_mean_free_path_along_best_axis_1e-16_ohm_m2": 35.6, "resistivity_times_mean_free_path_along_worst_axis_1e-16_ohm_m2": 560, "spin_polarisation_of_current_percent": -100}, "structure": {"cell": {"a": 3.73, "c": 5.943}, "sites": [["Fe", "1a", 0, 0, 0], ["V", "1b", 0.5, 0.5, 0], ["Se", "2g", 0, 0.5, 0.2695]], "relaxed_in": "r²SCAN+rVV10", "starting_structure": "a calculated one from the Alexandria database"}, "ground_state": {"method": "r²SCAN+rVV10", "program": "dft", "energy_above_hull_meV_per_atom": 126, "magnetic_order": "ferrimagnetic", "kind_of_order_is_decided_in_this_method": false}, "notes_on_the_results": {"notes": ["The plasma frequency is 1.94 eV in the ab plane and 0.30 along c, with a root mean square of 1.60.", "The resistivity times λ is 35.6 × 10⁻¹⁶ Ω m² in the ab plane and 560 along c, with a harmonic mean of 51.7.", "The mean plasma frequency is 0.00 eV for the majority spin and 1.60 eV for the minority spin, which add in squares. In these sums the two spins have 0.00 and 0.50 states per eV and atom. With one relaxation time, the current's spin polarisation is 100%, in favour of the minority spin.", "The remaining notes are on the crystal's structure and ground state.", "The magnetic order is undecided, since the lowest states are too close to rank with confidence."]}, "run_times": {"this_property": ["r²SCAN+rVV10 single point with band energies, 5 runs (4 atoms, 2,592 k-points, spin-polarised): from 18 s (bands at 105 k-points) to 22 s (bands at 320 k-points) on 16 vCPUs (AMD EPYC), summing to 1.7 min.", "BoltzTraP2, band interpolation and Boltzmann transport, 3 runs (4 atoms, 4 bands): from 3 s (250 irreducible k-points) to 5 s (581 irreducible k-points) on 4 vCPUs (AMD EPYC), summing to 12 s.", "Together these used 28 vCPU-minutes."]}}